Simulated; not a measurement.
{"formula": "Sr2InSi2", "space_group": "P4/mbm", "property": "relaxed structure and formation energy", "method": {"name": "r²SCAN", "program": "dft", "known_error": "On alloys and other crystals with few anions or none in our tests, it missed measured formation enthalpies by 0.05 eV per atom and volumes by 1.5% on average. Its competing phases and elements may have used any of our builds. Put on one zero, their energies agreed within 0.13 meV per atom in nine of ten, but about one magnetic run in fifty ended in another state."}, "notes": ["A learned potential took the relaxation's first steps, and DFT finished it. No distortion of lower symmetry was looked for, except any that an order of spins or orbitals brings, so the crystal may be unstable against one.", "The hull is built from a list of measured and predicted phases of these elements, in the same method. Most of those were relaxed by a learned potential and then loosely by DFT, which in a few left the potential's cell as it was.", "The states at the Fermi level are averaged over about 0.1 eV.", "The formation energy is relative to fcc Sr (ferromagnetic in r²SCAN, unlike the real metal; the moments lower that metal by about 8 meV per Sr atom), tetragonal In and diamond Si.", "Our list of phases has no other structure of this formula, so none was compared."], "structure": {"cell": {"a": 7.431, "c": 4.804}, "sites": [["Sr", "4g", 0.1782, 0.6782, 0], ["In", "2b", 0, 0, 0.5], ["Si", "4h", 0.3875, 0.8875, 0.5]], "relaxed_in": "r²SCAN", "before_relaxation": {"source": "a calculated one from the Alexandria database", "space_group": "P4/mbm", "cell": {"a": 7.453, "c": 4.802}, "sites": [["Sr", "4g", 0.1777, 0.6777, 0], ["In", "2b", 0, 0, 0.5], ["Si", "4h", 0.3862, 0.8862, 0.5]]}}, "values": {"formation_energy_eV_per_atom": -0.438, "energy_above_hull_meV_per_atom": 95, "cohesive_energy_eV_per_atom": 3.5, "band_gap_eV": 0.0, "states_at_fermi_level_per_eV_per_atom": 0.36, "unenhanced_sommerfeld_coefficient_mJ_per_K2_per_mol_of_atoms": 0.84, "density_g_per_cm3": 4.33, "volume_Å3_per_atom": 26.53, "magnetic_order": "none", "dimensions_of_bonding": 3, "is_polar": false, "nearest_neighbours_Å": {"Si–Si": 2.36, "In–Si": 3.0, "Sr–Si": 3.26}, "neighbours": {"Sr": "6 Si (2 at 3.26 and 4 at 3.27 Å), 4 In at 3.64 Å and 5 Sr (1 at 3.74 and 4 at 3.87 Å)", "In": "4 Si at 3.00 Å and 8 Sr at 3.64 Å", "Si": "1 Si at 2.36 Å, 2 In at 3.00 Å and 6 Sr (2 at 3.26 and 4 at 3.27 Å)"}, "lowest_mixture_of_other_formulas": [{"formula": "SrSi", "space_group": "Cmcm", "share_of_atoms": 0.4, "formation_energy_eV_per_atom": -0.547, "structure_is_from": "the Materials Project"}, {"formula": "SrIn2", "space_group": "P6_3/mmc", "share_of_atoms": 0.3, "formation_energy_eV_per_atom": -0.621, "structure_is_from": "the Materials Project"}, {"formula": "SrSi2", "space_group": "P4_132", "share_of_atoms": 0.3, "formation_energy_eV_per_atom": -0.424, "structure_is_from": "the Materials Project"}], "energy_above_that_mixture_meV_per_atom": 95}, "notes_on_the_results": {"notes": ["No moments survive from a start with parallel spins."]}, "run_times": {"relaxation_and_ground_state": ["The learned potential PET-MAD, first guess at the structure, which DFT may not use (10 atoms): 15 s on 4 vCPUs (AMD EPYC).", "r²SCAN single point, 4 runs (10 atoms): from 17 s (128 k-points, light settings) to 29 s (128 k-points, spin-polarised, light settings) on 4 vCPUs (Intel Xeon), summing to 94 s.", "r²SCAN relaxation (10 atoms, 144 k-points, 5 steps): 10 s on 16 vCPUs (Intel Xeon).", "r²SCAN single point with band energies (10 atoms, 160 k-points, bands at 108 k-points): 7 s on 16 vCPUs (Intel Xeon).", "Together these used 12 vCPU-minutes."]}}